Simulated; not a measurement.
{"pair": "Ca–Hg", "atomic_numbers": [20, 80], "series": ["Short-range repulsion between Ca and another atom", "Short-range repulsion between Hg and another atom"], "about": "The energy of two neutral atoms as they're pushed together, over that of the separate atoms in the same method. It sets how an ion scatters and slows in plasma etching, sputtering and implantation. Each value is that of the lowest electronic state found with the nuclei at rest. A real collision can be too fast to stay in that state, and can eject electrons, and in a solid the neighbours change the last few eV.", "method": "All-electron calculations in PySCF, spin-unrestricted, with scalar relativity (spin-free X2C), Gaussian nuclei, density fitting and no spin–orbit coupling. The basis is Dyall's uncontracted all-electron triple-zeta one, to which we added even-tempered diffuse functions, and d and f functions in its gaps. It has no counterpoise correction. Of the functionals, r²SCAN is the main one, and only ωB97M-V has a term for dispersion.", "search": "At each distance r²SCAN searched the spins and the numbers of filled σ, π, δ and φ orbitals, in the like double-zeta basis, with real orbitals and the symmetry C2v. It moved one electron at a time, tried the neighbouring distances' configurations and orbitals, and tried opposite spins on the two atoms. The other methods ranked up to twelve of its configurations within 2 eV of its lowest, in that basis. Its own lowest few and each of theirs were then run in the triple-zeta basis, where each method gives its lowest. They all start from r²SCAN's orbitals, so they can miss a state that it puts higher or lacks, as where Hartree–Fock would part the two spins further, or slide into another of the same symmetry. No solution's stability was tested, so one may be a saddle point, and too high. For each free atom, up to eight within 2 eV were run in every method. A d-block atom was also run from every high-spin filling of its s and d orbitals, and of their hybrids. Under about 100 eV, Hartree–Fock then made a like search of its own for the pair, and gives the lower of its two results. MP2 and CCSD(T) weren't run on that search's states.", "correlated_methods": "CCSD(T) is unrestricted MP2 in the triple-zeta basis, plus the difference between CCSD(T) and MP2 in the double-zeta one, without its highest empty orbitals. For the pair it's the lowest over the configurations that are lowest in r²SCAN, ωB97M-V or MP2. A run with an amplitude over 0.6 has broken down, and isn't counted, for the pair or for an atom. CCSD(T) also needs the same Hartree–Fock determinant in both bases. So under 100 eV it isn't given where a jump in the difference between their MP2 correlation energies suggests otherwise, as at about 0.2% of points. MP2 and CCSD(T) correlate the outer 20 of the 100 electrons, and are given only at distances where a gap still lies between those and the rest. In MP2 tests of four heavy pairs that freeze shallow shells, that raised the repulsion by up to 4% at 20 to 110 eV, and by up to 16% at a few eV.", "formulas": "ZBL, Kr–C and Molière aren't calculations of this pair. They're the general screened Coulomb formulas that simulators of sputtering and implantation use, with the last two on Firsov's screening length, as in SDTrimSP's manual (Mutzke et al., report IPP 2019-02).", "numerical_checks": "A sample of 89 pairs was searched again, about twice as widely. Atoms with open d shells are the hardest to search, and there is one such atom in 39 of those pairs, and two in 14. Of the sample's 1845 distances, the second search was over 0.05 eV lower at 5 (at worst by 0.08 eV, for Mg–La at 2.2 Å, or 4% of its energy of 2.11 eV), and the first at 4 (at worst by 0.12 eV, for Br–Zr at 2 Å, or 7.1% of its energy of -1.67 eV). At 24 test geometries of 12 pairs, a much finer grid, exact integrals on the same density, and dropping fewer nearly dependent functions each moved r²SCAN's repulsion by at most 0.004 eV, and at most 0.7%.", "lab_check": "This sort of pair hasn't been checked against measurements, which we have only for pairs of noble gases. Pairs of noble gases missed our check against 26 curves of 14 pairs, which were fitted to the scattering of fast beams between 1954 and 1974, and mostly come from one review (Leonas, Sov. Phys. Usp. 15, 266 (1973)). At the middles of those curves, from 0.4 to 78 eV, r²SCAN's closest approach is off by a mean 5.4% (the mark was 5%, the signed mean is +3.7% and the worst 13%), CCSD(T)'s by 5.4% and the ZBL formula's by 9.7%. In its changes between pairs, of a mean 0.61 Å, r²SCAN is off by 21% (the mark was a third), with the right sign in 219 of the 222 over 0.1 Å.", "free_atoms_in_r²SCAN": {"Ca": {"spin": 0, "highest_filled_level_eV": -3.83}, "Hg": {"spin": 0, "highest_filled_level_eV": -7.01}}, "energies_eV": [{"distance_Å": 0.3, "r²SCAN": 9123.5, "LDA": 9103.6, "PBE0": 9119.3, "ωB97M-V": 9123.7, "Hartree–Fock": 9133.3, "ZBL": 9778.3, "Kr–C": 9032.2, "Molière": 9637.2}, {"distance_Å": 0.35, "r²SCAN": 6135.0, "LDA": 6117.2, "PBE0": 6131.8, "ωB97M-V": 6135.6, "Hartree–Fock": 6146.3, "ZBL": 6550.1, "Kr–C": 6023.3, "Molière": 6729.3}, {"distance_Å": 0.4, "r²SCAN": 4233.4, "LDA": 4218.6, "PBE0": 4231.2, "ωB97M-V": 4234.4, "Hartree–Fock": 4244.1, "ZBL": 4541.3, "Kr–C": 4148.5, "Molière": 4844.2}, {"distance_Å": 0.45, "r²SCAN": 2996.0, "LDA": 2983.7, "PBE0": 2994.7, "ωB97M-V": 2997.4, "Hartree–Fock": 3004.7, "ZBL": 3236.5, "Kr–C": 2932.7, "Molière": 3563.6}, {"distance_Å": 0.5, "r²SCAN": 2179.0, "LDA": 2169.1, "PBE0": 2178.0, "ωB97M-V": 2180.6, "Hartree–Fock": 2186.2, "ZBL": 2358.8, "Kr–C": 2118.5, "Molière": 2663.7}, {"distance_Å": 0.6, "r²SCAN": 1231.5, "LDA": 1223.9, "PBE0": 1231.1, "ωB97M-V": 1233.3, "Hartree–Fock": 1238.4, "ZBL": 1320.2, "Kr–C": 1164.3, "Molière": 1539.2}, {"distance_Å": 0.7, "r²SCAN": 718.0, "LDA": 711.8, "PBE0": 717.5, "ωB97M-V": 719.1, "Hartree–Fock": 723.5, "ZBL": 778.8, "Kr–C": 674.7, "Molière": 917.6}, {"distance_Å": 0.8, "r²SCAN": 428.7, "LDA": 424.1, "PBE0": 428.5, "ωB97M-V": 429.8, "Hartree–Fock": 433.3, "ZBL": 477.7, "Kr–C": 406.4, "Molière": 559.0}, {"distance_Å": 0.9, "r²SCAN": 265.7, "LDA": 262.3, "PBE0": 265.9, "ωB97M-V": 266.9, "Hartree–Fock": 270.1, "ZBL": 302.1, "Kr–C": 251.8, "Molière": 346.1}, {"distance_Å": 1.0, "r²SCAN": 170.5, "LDA": 167.8, "PBE0": 170.8, "ωB97M-V": 171.7, "Hartree–Fock": 174.8, "ZBL": 195.9, "Kr–C": 159.4, "Molière": 217.0}, {"distance_Å": 1.1, "r²SCAN": 112.1, "LDA": 109.9, "PBE0": 112.5, "ωB97M-V": 113.4, "Hartree–Fock": 116.3, "MP2": 114.2, "CCSD(T)": 115.0, "ZBL": 129.9, "Kr–C": 102.5, "Molière": 137.4}, {"distance_Å": 1.2, "r²SCAN": 75.01, "LDA": 73.17, "PBE0": 75.53, "ωB97M-V": 76.31, "Hartree–Fock": 79.12, "MP2": 76.94, "CCSD(T)": 77.79, "ZBL": 87.85, "Kr–C": 66.72, "Molière": 87.73}, {"distance_Å": 1.3, "r²SCAN": 50.91, "LDA": 49.37, "PBE0": 51.51, "ωB97M-V": 52.2, "Hartree–Fock": 54.84, "MP2": 52.68, "CCSD(T)": 53.5, "ZBL": 60.46, "Kr–C": 43.84, "Molière": 56.41}, {"distance_Å": 1.4, "r²SCAN": 35.05, "LDA": 33.77, "PBE0": 35.71, "ωB97M-V": 36.32, "Hartree–Fock": 38.75, "MP2": 36.67, "CCSD(T)": 37.45, "ZBL": 42.29, "Kr–C": 29.03, "Molière": 36.49}, {"distance_Å": 1.5, "r²SCAN": 24.5, "LDA": 23.45, "PBE0": 25.19, "ωB97M-V": 25.73, "Hartree–Fock": 27.93, "MP2": 26.01, "CCSD(T)": 26.71, "ZBL": 30.03, "Kr–C": 19.34, "Molière": 23.72}, {"distance_Å": 1.6, "r²SCAN": 17.39, "LDA": 16.53, "PBE0": 18.1, "ωB97M-V": 18.57, "Hartree–Fock": 20.35, "MP2": 18.84, "CCSD(T)": 19.45, "ZBL": 21.61, "Kr–C": 12.95, "Molière": 15.49}, {"distance_Å": 1.8, "r²SCAN": 8.958, "LDA": 8.277, "PBE0": 9.527, "ωB97M-V": 9.971, "Hartree–Fock": 11.11, "MP2": 10.01, "CCSD(T)": 10.44, "ZBL": 11.6, "Kr–C": 5.883, "Molière": 6.682}, {"distance_Å": 2.0, "r²SCAN": 4.652, "LDA": 4.216, "PBE0": 5.175, "ωB97M-V": 5.554, "Hartree–Fock": 6.281, "MP2": 5.537, "CCSD(T)": 5.888, "ZBL": 6.472, "Kr–C": 2.708, "Molière": 2.918}, {"distance_Å": 2.2, "r²SCAN": 2.442, "LDA": 2.167, "PBE0": 2.92, "ωB97M-V": 3.147, "Hartree–Fock": 3.663, "MP2": 2.969, "CCSD(T)": 3.219, "ZBL": 3.725, "Kr–C": 1.259, "Molière": 1.287}, {"distance_Å": 2.4, "r²SCAN": 1.333, "LDA": 0.92, "PBE0": 1.556, "ωB97M-V": 1.693, "Hartree–Fock": 2.246, "MP2": 1.53, "CCSD(T)": 1.735, "ZBL": 2.195, "Kr–C": 0.591, "Molière": 0.573}, {"distance_Å": 2.6, "r²SCAN": 0.594, "LDA": 0.258, "PBE0": 0.76, "ωB97M-V": 0.875, "Hartree–Fock": 1.476, "MP2": 0.742, "CCSD(T)": 0.905, "ZBL": 1.317, "Kr–C": 0.279, "Molière": 0.256}, {"distance_Å": 2.8, "r²SCAN": 0.191, "LDA": -0.077, "PBE0": 0.323, "ωB97M-V": 0.42, "Hartree–Fock": 0.896, "MP2": 0.318, "CCSD(T)": 0.447, "ZBL": 0.801, "Kr–C": 0.133, "Molière": 0.116}, {"distance_Å": 3.0, "r²SCAN": -0.012, "LDA": -0.23, "PBE0": 0.091, "ωB97M-V": 0.171, "Hartree–Fock": 0.558, "MP2": 0.098, "CCSD(T)": 0.201, "ZBL": 0.492, "Kr–C": 0.063, "Molière": 0.052}, {"distance_Å": 3.25, "r²SCAN": -0.115, "LDA": -0.289, "PBE0": -0.044, "ωB97M-V": 0.016, "Hartree–Fock": 0.334, "MP2": -0.03, "CCSD(T)": 0.05, "ZBL": 0.27, "Kr–C": 0.025, "Molière": 0.02}], "closest_approach": {"about": "The turning point of a head-on collision with that energy in the centre-of-mass frame, by interpolating each method's energies.", "values": [{"energy_eV": 1, "distance_Å": {"r²SCAN": 2.478, "LDA": 2.382, "PBE0": 2.527, "ωB97M-V": 2.561, "Hartree–Fock": 2.756, "MP2": 2.52, "CCSD(T)": 2.57, "ZBL": 2.71, "Kr–C": 2.261, "Molière": 2.262}, "formulas'_errors_in_%_of_r²SCAN's_distance": {"ZBL": 9.4, "Kr–C": -8.8, "Molière": -8.7}, "of_the_methods_but_Hartree–Fock": {"spread_in_%_of_r²SCAN's_distance": 7.6, "against_ZBL": "all stop the atoms closer together"}}, {"energy_eV": 3, "distance_Å": {"r²SCAN": 2.135, "LDA": 2.105, "PBE0": 2.191, "ωB97M-V": 2.216, "Hartree–Fock": 2.279, "MP2": 2.197, "CCSD(T)": 2.223, "ZBL": 2.281, "Kr–C": 1.973, "Molière": 1.993}, "formulas'_errors_in_%_of_r²SCAN's_distance": {"ZBL": 6.8, "Kr–C": -7.6, "Molière": -6.6}, "of_the_methods_but_Hartree–Fock": {"spread_in_%_of_r²SCAN's_distance": 5.5, "against_ZBL": "all stop the atoms closer together"}}, {"energy_eV": 10, "distance_Å": {"r²SCAN": 1.766, "LDA": 1.745, "PBE0": 1.784, "ωB97M-V": 1.799, "Hartree–Fock": 1.836, "MP2": 1.8, "CCSD(T)": 1.815, "ZBL": 1.85, "Kr–C": 1.665, "Molière": 1.704}, "formulas'_errors_in_%_of_r²SCAN's_distance": {"ZBL": 4.7, "Kr–C": -5.7, "Molière": -3.6}, "of_the_methods_but_Hartree–Fock": {"spread_in_%_of_r²SCAN's_distance": 4.0, "against_ZBL": "all stop the atoms closer together"}}, {"energy_eV": 30, "distance_Å": {"r²SCAN": 1.443, "LDA": 1.432, "PBE0": 1.449, "ωB97M-V": 1.455, "Hartree–Fock": 1.478, "MP2": 1.458, "CCSD(T)": 1.465, "ZBL": 1.5, "Kr–C": 1.392, "Molière": 1.445}, "formulas'_errors_in_%_of_r²SCAN's_distance": {"ZBL": 4.0, "Kr–C": -3.5, "Molière": 0.2}, "of_the_methods_but_Hartree–Fock": {"spread_in_%_of_r²SCAN's_distance": 2.3, "against_ZBL": "all stop the atoms closer together"}}, {"energy_eV": 100, "distance_Å": {"r²SCAN": 1.128, "LDA": 1.123, "PBE0": 1.129, "ωB97M-V": 1.131, "Hartree–Fock": 1.139, "MP2": 1.133, "CCSD(T)": 1.135, "ZBL": 1.166, "Kr–C": 1.106, "Molière": 1.171}, "formulas'_errors_in_%_of_r²SCAN's_distance": {"ZBL": 3.4, "Kr–C": -2.0, "Molière": 3.8}, "of_the_methods_but_Hartree–Fock": {"spread_in_%_of_r²SCAN's_distance": 1.1, "against_ZBL": "all stop the atoms closer together"}}, {"energy_eV": 300, "distance_Å": {"r²SCAN": 0.874, "LDA": 0.871, "PBE0": 0.874, "ωB97M-V": 0.875, "Hartree–Fock": 0.877, "ZBL": 0.902, "Kr–C": 0.863, "Molière": 0.93}, "formulas'_errors_in_%_of_r²SCAN's_distance": {"ZBL": 3.2, "Kr–C": -1.3, "Molière": 6.5}, "of_the_methods_but_Hartree–Fock": {"spread_in_%_of_r²SCAN's_distance": 0.4, "against_ZBL": "all stop the atoms closer together"}}, {"energy_eV": 1000, "distance_Å": {"r²SCAN": 0.638, "LDA": 0.637, "PBE0": 0.638, "ωB97M-V": 0.638, "Hartree–Fock": 0.639, "ZBL": 0.652, "Kr–C": 0.627, "Molière": 0.683}, "formulas'_errors_in_%_of_r²SCAN's_distance": {"ZBL": 2.1, "Kr–C": -1.7, "Molière": 7.1}, "of_the_methods_but_Hartree–Fock": {"spread_in_%_of_r²SCAN's_distance": 0.2, "against_ZBL": "all stop the atoms closer together"}}, {"energy_eV": 3000, "distance_Å": {"r²SCAN": 0.4498, "LDA": 0.4492, "PBE0": 0.4497, "ωB97M-V": 0.4499, "Hartree–Fock": 0.4502, "ZBL": 0.4617, "Kr–C": 0.4466, "Molière": 0.4793}, "formulas'_errors_in_%_of_r²SCAN's_distance": {"ZBL": 2.6, "Kr–C": -0.7, "Molière": 6.6}, "of_the_methods_but_Hartree–Fock": {"spread_in_%_of_r²SCAN's_distance": 0.2, "against_ZBL": "all stop the atoms closer together"}}]}, "momentum_transfer_cross_section": {"about": "The classical scattering integral of 1 − cos θ over the impact area, at that energy in the centre-of-mass frame, by our own quadrature. A calculated curve counts only where it's positive, so the pair's attraction is left out. The nuclear stopping is the energy that the moving atom loses to one at rest, integrated over the impact area, and so is that area times half its loss in a head-on collision. It's for the elements' mean masses, and leaves out electronic stopping.", "values": [{"energy_eV": 100, "area_Å²": {"r²SCAN": 4.64, "LDA": 4.6, "PBE0": 4.66, "ωB97M-V": 4.68, "Hartree–Fock": 4.76, "MP2": 4.7, "CCSD(T)": 4.72, "ZBL": 4.97, "Kr–C": 4.42, "Molière": 4.89}, "formulas'_errors_in_%_of_r²SCAN's_area": {"ZBL": 7.0, "Kr–C": -4.8, "Molière": 5.3}, "nuclear_stopping": {"Ca on Hg": {"energy_in_the_laboratory_eV": 120, "eV_Å²": {"r²SCAN": 155.0, "ZBL": 165.0}}, "Hg on Ca": {"energy_in_the_laboratory_eV": 601, "eV_Å²": {"r²SCAN": 774.0, "ZBL": 828.0}}}}, {"energy_eV": 300, "area_Å²": {"r²SCAN": 2.85, "LDA": 2.83, "PBE0": 2.85, "ωB97M-V": 2.86, "Hartree–Fock": 2.88, "ZBL": 3.04, "Kr–C": 2.77, "Molière": 3.18}, "formulas'_errors_in_%_of_r²SCAN's_area": {"ZBL": 6.6, "Kr–C": -2.7, "Molière": 11.6}, "nuclear_stopping": {"Ca on Hg": {"energy_in_the_laboratory_eV": 360, "eV_Å²": {"r²SCAN": 285.0, "ZBL": 304.0}}, "Hg on Ca": {"energy_in_the_laboratory_eV": 1802, "eV_Å²": {"r²SCAN": 1430.0, "ZBL": 1520.0}}}}, {"energy_eV": 1000, "area_Å²": {"r²SCAN": 1.57, "LDA": 1.56, "PBE0": 1.57, "ωB97M-V": 1.57, "Hartree–Fock": 1.57, "ZBL": 1.65, "Kr–C": 1.52, "Molière": 1.8}, "formulas'_errors_in_%_of_r²SCAN's_area": {"ZBL": 5.0, "Kr–C": -2.9, "Molière": 14.9}, "nuclear_stopping": {"Ca on Hg": {"energy_in_the_laboratory_eV": 1200, "eV_Å²": {"r²SCAN": 522.0, "ZBL": 548.0}}, "Hg on Ca": {"energy_in_the_laboratory_eV": 6005, "eV_Å²": {"r²SCAN": 2610.0, "ZBL": 2740.0}}}}, {"energy_eV": 3000, "area_Å²": {"r²SCAN": 0.822, "LDA": 0.82, "PBE0": 0.822, "ωB97M-V": 0.823, "Hartree–Fock": 0.824, "ZBL": 0.862, "Kr–C": 0.804, "Molière": 0.946}, "formulas'_errors_in_%_of_r²SCAN's_area": {"ZBL": 4.9, "Kr–C": -2.2, "Molière": 15.0}, "nuclear_stopping": {"Ca on Hg": {"energy_in_the_laboratory_eV": 3599, "eV_Å²": {"r²SCAN": 822.0, "ZBL": 862.0}}, "Hg on Ca": {"energy_in_the_laboratory_eV": 18015, "eV_Å²": {"r²SCAN": 4110.0, "ZBL": 4310.0}}}}]}, "electronic_states": {"about": "In r²SCAN. The screening is the energy as a share of the bare nuclei's repulsion. The spin is the excess of electrons with one spin over those with the other, or 2S. Where S² is well over S(S + 1), the determinant mixes several spin states, and its spin needn't be the true ground state's. Other methods' spins are given where their lowest configuration's differs. A dipole is positive if the second atom's end is. The next configuration's energy is over the lowest's, and is given only where one that was run lies within 1 eV. It has to differ in its numbers of σ, π, δ or φ electrons, or of doubly filled orbitals.", "values": [{"distance_Å": 0.3, "screening": 0.119, "electrons": "36 σ, 40 π, 20 δ, 4 φ", "spin": 0, "S²": 0.0, "highest_filled_level_eV": -5.03, "dipole_D": 2.84, "next_configuration_eV": 0.96, "starts_tried": 11}, {"distance_Å": 0.35, "screening": 0.0932, "electrons": "36 σ, 40 π, 20 δ, 4 φ", "spin": 0, "S²": 0.0, "highest_filled_level_eV": -4.54, "dipole_D": 2.74, "starts_tried": 11}, {"distance_Å": 0.4, "screening": 0.0735, "electrons": "36 σ, 40 π, 20 δ, 4 φ", "spin": 0, "S²": 0.0, "highest_filled_level_eV": -4.48, "dipole_D": 1.34, "starts_tried": 11}, {"distance_Å": 0.45, "screening": 0.0585, "electrons": "36 σ, 40 π, 20 δ, 4 φ", "spin": 0, "S²": 0.0, "highest_filled_level_eV": -1.56, "dipole_D": -1.81, "spin_in_other_methods": {"Hartree–Fock": 4}, "next_configuration_eV": 0.23, "starts_tried": 19}, {"distance_Å": 0.5, "screening": 0.0473, "electrons": "36 σ, 42 π, 18 δ, 4 φ", "spin": 4, "S²": 6.01, "highest_filled_level_eV": -3.02, "dipole_D": -1.95, "next_configuration_eV": 0.54, "starts_tried": 20}, {"distance_Å": 0.6, "screening": 0.0321, "electrons": "37 σ, 42 π, 17 δ, 4 φ", "spin": 4, "S²": 6.0, "highest_filled_level_eV": -3.69, "dipole_D": -4.21, "next_configuration_eV": 0.6, "starts_tried": 20}, {"distance_Å": 0.7, "screening": 0.0218, "electrons": "38 σ, 42 π, 16 δ, 4 φ", "spin": 2, "S²": 2.01, "highest_filled_level_eV": -3.71, "dipole_D": -3.06, "starts_tried": 17}, {"distance_Å": 0.8, "screening": 0.0149, "electrons": "38 σ, 42 π, 16 δ, 4 φ", "spin": 2, "S²": 2.01, "highest_filled_level_eV": -3.62, "dipole_D": -2.64, "starts_tried": 16}, {"distance_Å": 0.9, "screening": 0.0104, "electrons": "38 σ, 42 π, 16 δ, 4 φ", "spin": 2, "S²": 2.02, "highest_filled_level_eV": -3.71, "dipole_D": -3.01, "starts_tried": 14}, {"distance_Å": 1.0, "screening": 0.0074, "electrons": "38 σ, 42 π, 16 δ, 4 φ", "spin": 2, "S²": 2.02, "highest_filled_level_eV": -3.78, "dipole_D": -3.83, "starts_tried": 14}, {"distance_Å": 1.1, "screening": 0.00535, "electrons": "38 σ, 42 π, 16 δ, 4 φ", "spin": 2, "S²": 2.01, "highest_filled_level_eV": -3.76, "dipole_D": -4.77, "starts_tried": 15}, {"distance_Å": 1.2, "screening": 0.00391, "electrons": "38 σ, 42 π, 16 δ, 4 φ", "spin": 2, "S²": 2.01, "highest_filled_level_eV": -3.66, "dipole_D": -5.62, "starts_tried": 15}, {"distance_Å": 1.3, "screening": 0.00287, "electrons": "38 σ, 42 π, 16 δ, 4 φ", "spin": 2, "S²": 2.01, "highest_filled_level_eV": -3.52, "dipole_D": -6.3, "starts_tried": 15}, {"distance_Å": 1.4, "screening": 0.00213, "electrons": "38 σ, 42 π, 16 δ, 4 φ", "spin": 2, "S²": 2.01, "highest_filled_level_eV": -3.34, "dipole_D": -6.82, "next_configuration_eV": 0.75, "starts_tried": 15}, {"distance_Å": 1.5, "screening": 0.00159, "electrons": "38 σ, 42 π, 16 δ, 4 φ", "spin": 2, "S²": 2.01, "highest_filled_level_eV": -3.16, "dipole_D": -7.23, "next_configuration_eV": 0.44, "starts_tried": 15}, {"distance_Å": 1.6, "screening": 0.00121, "electrons": "38 σ, 42 π, 16 δ, 4 φ", "spin": 2, "S²": 2.01, "highest_filled_level_eV": -2.98, "dipole_D": -7.57, "next_configuration_eV": 0.18, "starts_tried": 17}, {"distance_Å": 1.8, "screening": 0.0007, "electrons": "39 σ, 41 π, 16 δ, 4 φ", "spin": 2, "S²": 2.0, "highest_filled_level_eV": -3.41, "dipole_D": -1.35, "next_configuration_eV": 0.23, "starts_tried": 17}, {"distance_Å": 2.0, "screening": 0.000404, "electrons": "39 σ, 41 π, 16 δ, 4 φ", "spin": 2, "S²": 2.01, "highest_filled_level_eV": -3.18, "dipole_D": -1.54, "next_configuration_eV": 0.55, "starts_tried": 16}, {"distance_Å": 2.2, "screening": 0.000233, "electrons": "39 σ, 41 π, 16 δ, 4 φ", "spin": 2, "S²": 2.01, "highest_filled_level_eV": -3.01, "dipole_D": -1.78, "spin_in_other_methods": {"LDA": 0, "ωB97M-V": 0, "MP2": 0, "CCSD(T)": 0}, "next_configuration_eV": 0.29, "starts_tried": 16}, {"distance_Å": 2.4, "screening": 0.000139, "electrons": "39 σ, 41 π, 16 δ, 4 φ", "spin": 2, "S²": 2.01, "highest_filled_level_eV": -2.85, "dipole_D": -2.07, "spin_in_other_methods": {"LDA": 0, "PBE0": 0, "ωB97M-V": 0, "MP2": 0, "CCSD(T)": 0}, "next_configuration_eV": 0.02, "starts_tried": 15}, {"distance_Å": 2.6, "screening": 6.71e-05, "electrons": "40 σ, 40 π, 16 δ, 4 φ", "spin": 0, "S²": 0.0, "highest_filled_level_eV": -3.38, "dipole_D": 1.35, "next_configuration_eV": 0.23, "starts_tried": 15}, {"distance_Å": 2.8, "screening": 2.32e-05, "electrons": "40 σ, 40 π, 16 δ, 4 φ", "spin": 0, "S²": 0.0, "highest_filled_level_eV": -3.46, "dipole_D": 1.0, "next_configuration_eV": 0.45, "starts_tried": 12}, {"distance_Å": 3.0, "screening": -1.55e-06, "electrons": "40 σ, 40 π, 16 δ, 4 φ", "spin": 0, "S²": 0.0, "highest_filled_level_eV": -3.54, "dipole_D": 0.69, "next_configuration_eV": 0.64, "starts_tried": 12}, {"distance_Å": 3.25, "screening": -1.63e-05, "electrons": "40 σ, 40 π, 16 δ, 4 φ", "spin": 0, "S²": 0.0, "highest_filled_level_eV": -3.62, "dipole_D": 0.37, "next_configuration_eV": 0.84, "starts_tried": 12}]}, "convergence_with_the_basis": [{"distance_Å": 0.45, "r²SCAN_eV": {"double_zeta": 3030.6, "triple_zeta": 2996.0, "quadruple_zeta": 2992.3}, "triple_over_quadruple_in_%": 0.1}, {"distance_Å": 0.9, "r²SCAN_eV": {"double_zeta": 274.3, "triple_zeta": 265.7, "quadruple_zeta": 264.7}, "triple_over_quadruple_in_%": 0.4}, {"distance_Å": 1.5, "r²SCAN_eV": {"double_zeta": 25.48, "triple_zeta": 24.5, "quadruple_zeta": 24.36}, "triple_over_quadruple_in_%": 0.6}, {"distance_Å": 2.2, "r²SCAN_eV": {"double_zeta": 2.586, "triple_zeta": 2.442, "quadruple_zeta": 2.424}, "triple_over_quadruple_in_%": 0.8}], "against_VASP": {"about": "How close VASP's PAW files can come. These are other runs than those above: r²SCAN without spin and with Fermi smearing of 0.3 eV, for the pair and its atoms, so that both codes treat spin and occupations alike. The values are free energies. VASP had its PBE-made files, a cubic box of 11 Å and the stated cutoff. Its error is against PySCF with all electrons, and includes those of its frozen cores, its overlapping spheres, its cutoff and its box, and that of PySCF's basis. The box's reached 3.5% in tests with Cs, at 3 eV. VASP's error is given as a percentage only where the all-electron repulsion is over 3 eV. A null is a run that didn't converge or finish, as VASP's may not where its spheres overlap far.", "values": [{"distance_Å": 1.0, "all_electrons_eV": 170.8, "VASP_eV": {"Ca_pv and Hg at 400 eV": 154.1, "Ca_sv and Hg at 400 eV": 166.4, "Ca_sv_GW and Hg_sv_GW at 900 eV": 199.6}, "error_in_%": {"Ca_pv and Hg at 400 eV": -9.8, "Ca_sv and Hg at 400 eV": -2.6, "Ca_sv_GW and Hg_sv_GW at 900 eV": 16.9}}, {"distance_Å": 1.1, "all_electrons_eV": 112.4, "VASP_eV": {"Ca_pv and Hg at 400 eV": 103.9, "Ca_sv and Hg at 400 eV": 110.8, "Ca_sv_GW and Hg_sv_GW at 900 eV": 128.6}, "error_in_%": {"Ca_pv and Hg at 400 eV": -7.5, "Ca_sv and Hg at 400 eV": -1.4, "Ca_sv_GW and Hg_sv_GW at 900 eV": 14.5}}, {"distance_Å": 1.2, "all_electrons_eV": 75.24, "VASP_eV": {"Ca_pv and Hg at 400 eV": 70.94, "Ca_sv and Hg at 400 eV": 78.64, "Ca_sv_GW and Hg_sv_GW at 900 eV": 83.57}, "error_in_%": {"Ca_pv and Hg at 400 eV": -5.7, "Ca_sv and Hg at 400 eV": 4.5, "Ca_sv_GW and Hg_sv_GW at 900 eV": 11.1}}, {"distance_Å": 1.3, "all_electrons_eV": 51.06, "VASP_eV": {"Ca_pv and Hg at 400 eV": 48.93, "Ca_sv and Hg at 400 eV": 57.13, "Ca_sv_GW and Hg_sv_GW at 900 eV": 55.0}, "error_in_%": {"Ca_pv and Hg at 400 eV": -4.2, "Ca_sv and Hg at 400 eV": 11.9, "Ca_sv_GW and Hg_sv_GW at 900 eV": 7.7}}, {"distance_Å": 1.4, "all_electrons_eV": 35.1, "VASP_eV": {"Ca_pv and Hg at 400 eV": 34.02, "Ca_sv and Hg at 400 eV": 40.62, "Ca_sv_GW and Hg_sv_GW at 900 eV": 36.77}, "error_in_%": {"Ca_pv and Hg at 400 eV": -3.1, "Ca_sv and Hg at 400 eV": 15.7, "Ca_sv_GW and Hg_sv_GW at 900 eV": 4.8}}, {"distance_Å": 1.5, "all_electrons_eV": 24.42, "VASP_eV": {"Ca_pv and Hg at 400 eV": 23.79, "Ca_sv and Hg at 400 eV": 28.2, "Ca_sv_GW and Hg_sv_GW at 900 eV": 25.03}, "error_in_%": {"Ca_pv and Hg at 400 eV": -2.5, "Ca_sv and Hg at 400 eV": 15.5, "Ca_sv_GW and Hg_sv_GW at 900 eV": 2.5}}, {"distance_Å": 1.6, "all_electrons_eV": 17.16, "VASP_eV": {"Ca_pv and Hg at 400 eV": 16.79, "Ca_sv and Hg at 400 eV": 19.41, "Ca_sv_GW and Hg_sv_GW at 900 eV": 17.36}, "error_in_%": {"Ca_pv and Hg at 400 eV": -2.1, "Ca_sv and Hg at 400 eV": 13.1, "Ca_sv_GW and Hg_sv_GW at 900 eV": 1.2}}, {"distance_Å": 1.8, "all_electrons_eV": 8.652, "VASP_eV": {"Ca_pv and Hg at 400 eV": 8.695, "Ca_sv and Hg at 400 eV": 9.39, "Ca_sv_GW and Hg_sv_GW at 900 eV": 8.685}, "error_in_%": {"Ca_pv and Hg at 400 eV": 0.5, "Ca_sv and Hg at 400 eV": 8.5, "Ca_sv_GW and Hg_sv_GW at 900 eV": 0.4}}, {"distance_Å": 2.0, "all_electrons_eV": 4.372, "VASP_eV": {"Ca_pv and Hg at 400 eV": 4.612, "Ca_sv and Hg at 400 eV": 4.682, "Ca_sv_GW and Hg_sv_GW at 900 eV": 4.389}, "error_in_%": {"Ca_pv and Hg at 400 eV": 5.5, "Ca_sv and Hg at 400 eV": 7.1, "Ca_sv_GW and Hg_sv_GW at 900 eV": 0.4}}, {"distance_Å": 2.2, "all_electrons_eV": 2.135, "VASP_eV": {"Ca_pv and Hg at 400 eV": 2.351, "Ca_sv and Hg at 400 eV": 2.288, "Ca_sv_GW and Hg_sv_GW at 900 eV": 2.152}}]}, "run_times": ["a free atom's levels in PySCF, in r²SCAN and then Hartree–Fock, to choose its frozen core, 2 runs (1 atoms): 3 to 8 s each on 16 vCPUs (AMD EPYC).", "all-electron runs of a free atom in PySCF: a search of its configurations in r²SCAN, and then LDA, PBE0, ωB97M-V, Hartree–Fock, MP2 and CCSD(T), 2 runs (1 atoms): 25 to 48 s each on 16 vCPUs (Intel Xeon).", "all-electron runs of the pair at each distance in PySCF: a search of its configurations in r²SCAN, and then LDA, PBE0, ωB97M-V, Hartree–Fock, MP2 and CCSD(T) (2 atoms): 3,360 s on 32 vCPUs (AMD EPYC).", "a search of the pair's configurations, in all-electron Hartree–Fock in PySCF (2 atoms): 4,018 s on 16 vCPUs (Intel Xeon).", "all-electron r²SCAN single points without spin in PySCF, of the pair and its atoms (2 atoms): 183 s on 16 vCPUs (AMD EPYC)."]}